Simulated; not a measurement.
{"formula": "Sc5Rh4Pt", "space_group": "P4/mmm", "property": "electric field gradients and quadrupole couplings", "method": {"name": "r²SCAN", "program": "dft", "known_error": "These runs use's own PAW data, which differ from the ground state's."}, "notes": ["The gradients are for atoms at rest. Vzz is the tensor's principal value of largest size. A coupling is the size of eQVzz/h, for the isotope's tabulated quadrupole moment Q (Stone, IAEA, INDC(NDS)-0833, 2021). A site's number counts its element's sites in the structure's order.", "Spin–orbit coupling is left out, which can move the gradients at and beside Pt. In our tests it moved some heavy elements' by next to nothing, and Bi's in Bi₂Se₃ by over half.", "We haven't compared a gradient at Pt with measurement, so the known error doesn't cover it."], "values": {"sites": {"Sc1": {"Vzz_1e21_V_per_m2": 0.16, "asymmetry": 0.0, "isotope": "45Sc", "quadrupole_coupling_size_MHz": 0.874, "highest_NQR_line_MHz": 0.187}, "Sc2": {"Vzz_1e21_V_per_m2": 0.09, "asymmetry": 0.0, "isotope": "45Sc", "quadrupole_coupling_size_MHz": 0.489, "highest_NQR_line_MHz": 0.105}, "Sc3": {"Vzz_1e21_V_per_m2": 0.57, "asymmetry": 0.0, "isotope": "45Sc", "quadrupole_coupling_size_MHz": 3.03, "highest_NQR_line_MHz": 0.648}, "Rh1": {"Vzz_1e21_V_per_m2": -0.78, "asymmetry": 0.0}, "Rh2": {"Vzz_1e21_V_per_m2": -0.53, "asymmetry": 0.0}, "Pt": {"Vzz_1e21_V_per_m2": -4.72, "asymmetry": 0.0, "Vzz_axis": "along c"}}}, "structure": {"cell": {"a": 3.244, "c": 15.941}, "sites": [["Sc", "1a", 0, 0, 0], ["Sc", "2g", 0, 0, 0.1992], ["Sc", "2g", 0, 0, 0.398], ["Rh", "2h", 0.5, 0.5, 0.0999], ["Rh", "2h", 0.5, 0.5, 0.2997], ["Pt", "1d", 0.5, 0.5, 0.5]], "relaxed_in": "r²SCAN", "starting_structure": "a calculated one from the Open Quantum Materials Database"}, "ground_state": {"method": "r²SCAN", "program": "dft", "energy_above_hull_meV_per_atom": 10, "magnetic_order": "none"}, "notes_on_the_results": {"notes": ["By Löwdin's projections in the DFT code, Pt's d orbitals hold 9.02 electrons, and dxy + dx²−y² − (dxz + dyz)/2 − dz² is +0.06, with z along the axis of Vzz. These counts move charge from anions to cations, so they compare only between sites with like neighbours, and to about 0.03 electron. A positive imbalance makes Vzz more positive, but uneven p orbitals, which aren't counted, often outweigh it.", "The gradient at Pt is what is left of large parts that cancel.", "At Sc1, Sc2, Sc3, Rh1 and Rh2, a coarser mesh of k-points may change the gradient by up to a quarter, or by 0.04 × 10²¹ V/m² where it is small."]}, "run_times": {"this_property": ["r²SCAN single point with electric field gradients (10 atoms, 2,352 k-points): 64 s on 4 vCPUs (Intel Xeon).", "r²SCAN single point with electric field gradients on a coarser k-mesh as a check (10 atoms, 1,176 k-points): 45 s on 4 vCPUs (Intel Xeon).", "r²SCAN single point (10 atoms, 512 k-points): 25 s on 4 vCPUs (AMD EPYC).", "Together these used 8.9 vCPU-minutes."]}}